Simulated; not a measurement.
{"formula": "Li2Sn5", "space_group": "P4/mbm", "property": "surface energy and work function", "of": {"face": "(1 0 0)", "termination": "half a plane of Sn, with Sn at 0.70 Å and Li at 1.80 Å beneath it as cut"}, "method": {"name": "r²SCAN on a slab", "program": "dft", "known_error": "In our r²SCAN tests, work functions were 0.2 eV too low on average and up to 0.7 (37 faces of 16 crystals), and five elements' mean surface energies within 21% of measurement; compounds' are untested."}, "notes": ["The surface stress is rough: in our test on one face of a metal, it went from 0.8 to 1.9 N/m with the mesh and the thickness.", "The cut leaves half of one plane on each side, and a face that ends in a whole plane can have very different values.", "The cut breaks 18.8 Li–Sn (2.98 to 3.19 Å) and 12.5 Sn–Sn (3.11 to 3.14 Å) bonds per nm², for the two new faces together.", "The slab is bare and stoichiometric. A learned potential (PET-OMat) chose its cut and starting positions, from which r²SCAN relaxed it. A reconstruction may have been missed, and no other thickness was tried.", "The values leave out spin–orbit coupling.", "The remaining notes are on the crystal's structure and ground state.", "r²SCAN puts grey tin, the reference for Sn, about 0.1 eV per atom too far below white tin, the metal (against the real difference in Mehl et al., arXiv:2010.07168). So a metal's formation energy can be about 0.1 eV too high for each Sn atom, as our fit to measured intermetallics also finds, with a wide scatter. That changes its energy above the hull only where elemental Sn is a competing phase."], "values": {"surface_energy_J_per_m2": 0.46, "work_function_eV": 4.14, "tensile_surface_stress_averaged_over_directions_N_per_m": 0.8, "outer_atoms_move_out_from_slab_middle_A": {"Sn": -0.07}}, "structure": {"cell": {"a": 10.269, "c": 3.115}, "sites": [["Li", "4g", 0.1749, 0.6749, 0], ["Sn", "2c", 0, 0.5, 0.5], ["Sn", "8j", 0.0687, 0.205, 0.5]], "relaxed_in": "r²SCAN", "starting_structure": "a measured one from the Crystallography Open Database", "slab": {"atoms": 56, "thickness_A": 20.5, "surface_cell": {"a": 3.12, "b": 20.54, "gamma": 90.0}}}, "ground_state": {"method": "r²SCAN", "program": "dft", "energy_above_hull_meV_per_atom": 37, "magnetic_order": "none"}, "notes_on_the_results": {"notes": ["Another cut of this face gives 0.48 J/m², as the mean of its two sides."]}, "run_times": {"this_property": ["The learned potential PET-OMat, first guess at the structure, which DFT may not use (14 atoms): 8 s on 4 vCPUs (AMD EPYC).", "The learned potential PET-OMat, screening and relaxations of candidate slabs, 3 runs (at most 112 atoms): from 69 s (1 face) to 6.4 min (9 faces) on 16 vCPUs (AMD EPYC), summing to 10 min.", "r²SCAN relaxation in a fixed cell, 5 runs (cell with vacuum): from 28 s (28 atoms, 36 k-points, 4 steps) to 4.3 min (42 atoms, 24 k-points, 4 steps) on 16 vCPUs (Intel Xeon), summing to 13 min.", "r²SCAN single point, 10 runs: from 19 s (28 atoms, 72 k-points, cell with vacuum) to 5.9 min (84 atoms, 36 k-points, cell with vacuum) on 16 vCPUs, summing to 18 min.", "Together these used 11 vCPU-hours.", "These runs were for 5 cuts of its faces together."]}}